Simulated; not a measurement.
{"material": "amorphous Si₆₀N₂₁B₁₁H₈ at 2.279 g/cm³", "nominal_atomic_percent": {"B": 11.0, "H": 8.0, "N": 21.0, "Si": 60.0}, "how_its_cells_were_made": "Learned potentials (NEPs) cooled 6 melts of about 106 atoms (starting temperature 2900 to 3400 K) at 6.4 to 7.4 K/ps, at the stated density. Of several coolings of each, the amorphous one of lowest energy was annealed by the learned potential PET-MAD. The amorphous ones were 5 from NEP89 and 1 from the NEP fitted to PBEsol. VASP, in r²SCAN+rVV10 without spin, then relaxed each glass's atoms at 0 K. Springs hindered gas molecules from forming while it was hot. The density is an input. So fast a quench leaves far more dangling bonds than a real film has, and the composition may really crystallise or unmix.", "caution": "Some of these results are doubtful; see the notes after them.", "cell": "Number 3 of 6. One cell's values scatter about the glass's.", "atoms_in_the_cell": {"B": 12, "H": 8, "N": 22, "Si": 63}, "structure": {"method": "A learned potential's quench, last relaxed in r²SCAN+rVV10 by our DFT code.", "cubic_cell_side_angstrom": 11.73, "positions_angstrom": {"B": [[7.88, 2.83, 3.79], [4.93, 7.84, 7.85], [5.0, 8.3, 5.31], [1.3, 10.65, 5.98], [11.43, 2.26, 4.15], [6.96, 7.89, 3.86], [2.96, 8.8, 6.63], [4.73, 7.48, 10.39], [2.67, 7.91, 8.95], [0.64, 7.34, 4.99], [6.06, 2.16, 1.26], [7.5, 1.9, 2.29]], "H": [[1.0, 10.84, 9.87], [3.26, 9.77, 0.13], [6.42, 10.39, 5.32], [3.31, 5.75, 7.54], [8.65, 8.34, 9.38], [2.84, 10.77, 7.93], [10.1, 0.33, 6.61], [1.18, 11.65, 5.32]], "N": [[6.16, 7.73, 10.51], [0.39, 10.38, 7.06], [6.3, 7.32, 7.88], [1.36, 7.92, 3.87], [8.85, 8.48, 6.83], [2.1, 8.34, 7.69], [4.05, 6.82, 11.5], [11.5, 8.11, 5.86], [4.34, 8.36, 6.61], [4.11, 7.77, 9.08], [1.82, 7.68, 10.08], [4.27, 8.62, 4.09], [2.37, 9.72, 5.64], [6.44, 7.87, 5.19], [9.92, 10.52, 8.74], [0.67, 10.25, 0.75], [1.95, 7.76, 1.18], [11.16, 8.11, 8.61], [7.94, 10.28, 10.56], [2.32, 10.22, 2.66], [0.08, 1.03, 8.39], [2.84, 11.71, 8.32]], "Si": [[7.14, 0.02, 10.01], [2.1, 2.12, 10.74], [8.44, 5.32, 6.21], [11.06, 9.3, 0.11], [9.27, 10.79, 4.49], [5.63, 4.1, 9.32], [10.41, 4.05, 0.83], [6.97, 2.8, 7.6], [1.45, 0.4, 9.3], [6.79, 6.53, 9.38], [5.35, 8.43, 2.69], [9.02, 5.92, 9.8], [4.11, 1.08, 7.93], [6.41, 0.5, 7.78], [4.84, 6.56, 1.37], [1.0, 11.34, 2.11], [10.84, 0.5, 3.39], [7.72, 11.17, 2.55], [10.93, 11.46, 7.69], [1.3, 3.93, 9.45], [0.52, 5.29, 5.0], [6.52, 3.69, 11.73], [0.33, 5.41, 11.11], [3.72, 4.85, 2.63], [9.31, 3.3, 7.19], [4.36, 2.02, 10.12], [4.15, 2.57, 2.09], [2.17, 9.45, 1.08], [2.6, 9.19, 4.01], [6.61, 1.2, 4.07], [8.58, 4.38, 2.63], [8.7, 3.86, 10.84], [7.45, 7.41, 6.59], [9.65, 2.92, 4.77], [7.19, 8.88, 11.39], [8.64, 7.03, 0.19], [4.24, 1.49, 4.24], [6.84, 3.77, 5.35], [10.54, 0.91, 11.33], [0.26, 3.03, 2.31], [8.79, 1.71, 10.15], [7.35, 11.49, 5.72], [9.57, 8.83, 8.37], [1.96, 1.72, 1.34], [2.3, 6.8, 11.51], [8.99, 7.54, 3.59], [0.44, 8.67, 7.36], [5.63, 0.66, 11.71], [0.81, 2.99, 5.72], [3.4, 4.39, 8.16], [7.02, 5.64, 1.22], [9.66, 10.64, 10.5], [0.05, 7.66, 10.18], [11.61, 2.72, 7.9], [3.21, 2.75, 6.26], [5.99, 10.19, 1.25], [9.9, 8.66, 5.4], [4.66, 3.91, 4.59], [9.25, 0.92, 1.6], [10.34, 7.73, 1.69], [1.4, 4.95, 2.87], [9.89, 5.44, 4.4], [0.87, 7.11, 2.38]]}}, "density": {"method": "It's an input.", "g_per_cm3": 2.28}, "pressure": {"method": "The static pressure at that density, in r²SCAN+rVV10 by our DFT code.", "known_error": "It was within 1.5 GPa of VASP's in 19 films. It depends on the quench, and isn't a prediction of a deposited film's stress.", "gpa": -2.6}, "thermal_conductivity": {"method": "Calculated by the harmonic theory of Allen and Feldman, in r²SCAN+rVV10 without spin, by our plane-wave PAW DFT code. That relaxed the cell's atoms again at its volume, to 0.003 eV/Å, and found its force constants by perturbation theory, at 500 eV and the k-point (¼, ¼, ¼). They were interpolated to 4×4×4 wavevectors. The long-ranged forces of the Born charges are left out in this cell, where the filled and empty levels at that k-point, which may be a defect's, lie within 0.5 eV, and the levels there are smeared by 0.05 eV. A mode's diffusivity sums its couplings to the others by the heat flux, and we gave that sum's delta function a Gaussian's standard deviation of 1.3 meV, which is four spacings of the lower half of the modes. The modes have Bose–Einstein statistics, and the structure is frozen at every temperature. Anharmonicity, the long free paths of sound waves, any electrons' heat and a film's interfaces are left out.", "known_error": "It failed its check, and can read far too low. For 17 films of silicon nitride, silicon and carbon at room temperature, it gave a median 0.7 of the measured value, and 0.4 to 1.0 for eight in ten. It told them apart no better than one constant does. Hydrogenated silicon came out at a third of the measured value, and a bulk diamond-like carbon at under a tenth. Three carbon films read 0.8 to 1.5 at room temperature, and 0.4 to 0.9 at 100 K.", "cautions": ["Some of these results are doubtful; see the notes after them."], "at_300_k_w_per_m_k": 0.71, "along_x_y_and_z_at_300_k_w_per_m_k": [0.838, 0.51, 0.781], "by_temperature_w_per_m_k": {"100 K": 0.394, "150 K": 0.537, "200 K": 0.622, "250 K": 0.675, "300 K": 0.71, "400 K": 0.749, "500 K": 0.77, "600 K": 0.782}, "notes_on_the_results": {"cautions": ["In this cell, halving or doubling the Gaussian changes the value at 100 K by 12%."]}}, "notes_on_the_results": {"caution": ["Some or all of this glass's cells have partly unmixed, into domains about as wide as a cell. So the values can depend on the cell's size, and needn't be a uniform glass's."]}, "run_times": ["r²SCAN+rVV10 relaxation, perturbation theory and Allen–Feldman sums in our DFT code (105 atoms): 579 s on 16 vCPUs (AMD EPYC)."]}